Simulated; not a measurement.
{"formula": "BaTiF6", "space_group": "Fm-3m", "property": "band gap", "method": {"name": "HSE06, without phonons or spin–orbit coupling, but for the values that name the coupling", "program": "dft", "known_error": "We have no test on such crystals, and in our tests on other compounds of early transition metals HSE06 was usually wider than the measured gap, mostly an edge of absorption, by 0.4 to 1.0 eV."}, "values": {"band_gap_eV": 7.2, "gap_type": "direct", "valence_top_at": "Γ", "conduction_bottom_at": "Γ", "least_direct_gap_eV": 7.2, "band_gap_with_spin_orbit_eV": 7.18}, "structure": {"cell": {"a": 8.936}, "sites": [["Ba", "4a", 0, 0, 0], ["Ti", "4b", 0.5, 0.5, 0.5], ["F", "24e", 0.2905, 0, 0]], "relaxed_in": "r²SCAN", "starting_structure": "a calculated one from the Alexandria database"}, "ground_state": {"method": "r²SCAN", "program": "dft", "energy_above_hull_meV_per_atom": 71, "band_gap_eV": 5.54, "magnetic_order": "none"}, "notes_on_the_results": {"notes": ["The conduction bands are as low at X, to within 0.01 eV.", "The gap with spin–orbit coupling is HSE06's, less the 0.02 eV that the coupling takes from the gap in r²SCAN on this structure.", "The remaining notes are on the crystal's structure and ground state.", "The crystal lies 71 meV per atom above another structure of this formula, one from the Materials Project in space group R-3m."]}, "run_times": {"this_property": ["HSE06 single point with band energies (8 atoms, 3×3×3 k-mesh, bands at 3 k-points): 7 s on 16 vCPUs (AMD EPYC).", "r²SCAN+SOC single point with band energies (8 atoms, 4×4×4 k-mesh, with a search for the band edges over many further k-points): 6 s on 16 vCPUs (AMD EPYC).", "Together these used 3.5 vCPU-minutes.", "Of these, the runs added for a study of the band edges with spin–orbit coupling (methods run: r²SCAN+SOC) used 96 vCPU-seconds.", "A calculation may also rest on runs that weren't added for it."]}}